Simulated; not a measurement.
{"formula": "Zn2MnSe3", "space_group": "Cc", "property": "Bader charges", "method": {"name": "r²SCAN, with Bader's analysis of the density", "program": "our DFT code", "known_error": "In our tests on over 100 crystals, our DFT code's and VASP's mean charges of an element differed by 0.01 e in the median, and by about 0.3 e at most, in perchlorates, where our DFT code's match a calculation with all the electrons."}, "notes": ["Sites are numbered by element in the order of the structure's list, and are given only where an element's atoms differ by 0.05 e or more.", "A Bader charge is not an oxidation state: in a salt it's usually smaller, and in an alloy it also counts how the atoms share the space.", "Our own script averages the atoms' charges, and gives any maximum of the density on a bond between two like atoms of a non-metal or metalloid to those atoms.", "The remaining notes are on the crystal's structure and ground state.", "r²SCAN can choose the wrong magnetic order, or give one to a crystal that really has none."], "caution": "The crystal's structure or ground state is in some doubt; see the notes after the results.", "structure": {"cell": {"a": 7.024, "b": 12.175, "c": 6.989, "beta": 109.31}, "sites": [["Zn", "4a", -0.0001, 0.0835, -0.0004], ["Zn", "4a", 0, 0.2474, 0.5], ["Mn", "4a", 0.0007, 0.4165, 0.9994], ["Se", "4a", 0.1184, 0.0822, 0.3721], ["Se", "4a", 0.1285, 0.2461, 0.8731], ["Se", "4a", 0.1297, 0.412, 0.3807]], "relaxed_in": "r²SCAN", "starting_structure": "a calculated one from the Alexandria database"}, "values": {"mean_charges_e": {"Zn": 0.84, "Mn": 1.13, "Se": -0.93}, "charges_of_unlike_sites_e": {"Se1": -0.91, "Se2": -0.91, "Se3": -0.98}, "mean_basin_volumes_Å3": {"Zn": 14.7, "Mn": 15.3, "Se": 32.1}}, "ground_state": {"method": "r²SCAN", "program": "our DFT code", "energy_above_hull_meV_per_atom": 10, "magnetic_order": "antiferromagnetic"}, "notes_on_the_results": {"notes": ["The remaining notes are on the crystal's structure and ground state.", "Without a U, the gap in r²SCAN of a compound with moments on an open d shell can be several times too narrow."]}, "run_times": {"this_property": ["Our DFT code, r²SCAN single point with Bader charges (24 atoms, 80 k-points, spin-polarised): 1.9 min on 16 vCPUs (AMD EPYC)."]}}